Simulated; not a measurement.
{"material": "MoTeSe on MoSeTe", "family": "stacked monolayers of transition-metal dichalcogenides", "design": {"first": "MoSeTe", "second": "MoTeSe"}, "what": "The band offsets of one monolayer on another. The barrier for an electron is the second sheet's conduction edge less the first's, and for a hole the first's valence edge less the second's. Where a sheet's two faces are of different elements, the one named last faces the other sheet. A polar sheet's free structure may be given either way up. No sheet's stability was tested. Structures are Cartesian, in Å.", "method": "Each free sheet is relaxed in r²SCAN+rVV10 within its structure type, after a rough relaxation in PBEsol. Its band edges against the vacuum are HSE06's, with r²SCAN's shift by spin–orbit coupling. A slightly strained common cell, relaxed in r²SCAN+rVV10, adds the dipole that joining makes. It stands for a twisted or incommensurate stack, on which the spacing and binding depend. The sheets' mixing of states and screening of each other are left out, as are excitons, and an alloy is one ordered cell. All is in VASP, without spin polarisation.", "check_against_measurements": {"summary": "Five measured barriers for electrons, all between dichalcogenides of Mo, W or Pt, were missed by 0.07 eV on average, and the difference between two that share a sheet by 0.13 eV, against 0.29 for predicting no change. Three are differences of excitons' energies that neglect their binding, so are probably too small (Baranowski 2017, Catanzaro 2023, Zhao 2024), one is converted from a valence offset (Li 2021, with Goryca 2019's gaps), and the only one from tunnelling spectra was missed by 0.26 eV (Zhang 2025). No polar sheet, no sheet of Zr, Hf or Pd, and no gap or binding energy was checked.", "properties": {"barrier for electrons": {"bar": "missed, with only five measured junctions and four independent changes, where it asks for six of each (their error in a change was 0.13 eV, against 0.29 for predicting none)", "least_change_taken_as_resolved": "0.3 eV"}}, "failed": {"barrier for holes": "an error in a change of 1.12 eV, against a bar of 0.35 and 1.07 for predicting no change, mostly through three doubtful measurements among nine"}}, "first": {"name": "MoSeTe", "formula": "MoTeSe", "structure_type": "trigonal prisms, like MoS₂", "edges_against_the_facing_vacuum_eV": {"r2SCAN": {"valence": -4.926, "conduction": -3.547}, "HSE06": {"valence": -5.104, "conduction": -3.388}, "HSE06_with_spin_orbit_shift": {"valence": -4.988, "conduction": -3.395}}, "edges_in_this_cell's_zone": ["K", "K"], "gap_eV": 1.592, "least_direct_gap_eV": 1.592, "vacuum_rise_from_far_to_facing_side_eV": -0.82, "before_relaxing": {"symbols": ["Se", "Mo", "Te"], "cell": [[3.3536, 0.0, 0.0], [-1.6768, 2.904303, 0.0], [0.0, 0.0, 17.613473]], "positions": [[-0.0, 1.936202, 7.0], [0.0, 0.0, 8.674731], [-0.0, 1.936202, 10.613473]]}, "relaxed": {"symbols": ["Se", "Mo", "Te"], "cell": [[3.423682, 0.0, 0.0], [-1.711841, 2.964995, 0.0], [0.0, 0.0, 17.458476]], "positions": [[-0.0, 1.976664, 7.0], [-0.0, 0.0, 8.606471], [-0.0, 1.976664, 10.458476]]}}, "second": {"name": "MoTeSe", "formula": "MoTeSe", "structure_type": "trigonal prisms, like MoS₂", "edges_against_the_facing_vacuum_eV": {"r2SCAN": {"valence": -5.721, "conduction": -4.343}, "HSE06": {"valence": -5.924, "conduction": -4.208}, "HSE06_with_spin_orbit_shift": {"valence": -5.808, "conduction": -4.215}}, "edges_in_this_cell's_zone": ["K", "K"], "gap_eV": 1.592, "least_direct_gap_eV": 1.592, "vacuum_rise_from_far_to_facing_side_eV": 0.82, "before_relaxing": {"symbols": ["Se", "Mo", "Te"], "cell": [[3.3536, 0.0, 0.0], [-1.6768, 2.904303, 0.0], [0.0, 0.0, 17.613473]], "positions": [[-0.0, 1.936202, 7.0], [0.0, 0.0, 8.674731], [-0.0, 1.936202, 10.613473]]}, "relaxed": {"symbols": ["Se", "Mo", "Te"], "cell": [[3.423682, 0.0, 0.0], [-1.711841, 2.964995, 0.0], [0.0, 0.0, 17.458476]], "positions": [[-0.0, 1.976664, 7.0], [-0.0, 0.0, 8.606471], [-0.0, 1.976664, 10.458476]]}}, "alignment": "type II, with electrons in MoTeSe and holes in MoSeTe, 0.91 eV apart", "barriers_from_first_into_second_eV": {"electron": -0.684, "hole": 0.684}, "stack": {"principal_strains": [[0.0, -0.0], [0.0, -0.0]], "spacing_A": 3.7, "rigid_binding_meV_per_A2": 17.64, "rise_of_second_sheet_by_the_dipole_eV": 0.136, "before_relaxing": {"symbols": ["Se", "Mo", "Te", "Se", "Mo", "Te", "Se", "Mo", "Te", "Se", "Mo", "Te", "Se", "Mo", "Te", "Se", "Mo", "Te", "Se", "Mo", "Te", "Se", "Mo", "Te", "Se", "Mo", "Te", "Se", "Mo", "Te", "Se", "Mo", "Te", "Se", "Mo", "Te", "Se", "Mo", "Te", "Se", "Mo", "Te"], "cell": [[9.05821, 0.0, 0.0], [-4.529105, 7.84464, 0.0], [0.0, 0.0, 24.345952]], "positions": [[3.882089, 0.747108, 7.0], [5.823135, 1.120663, 8.606471], [3.882089, 0.747108, 10.458476], [3.235075, 4.109097, 7.0], [5.17612, 4.482652, 8.606471], [3.235075, 4.109097, 10.458476], [0.647014, 1.867771, 7.0], [2.58806, 2.241326, 8.606471], [0.647014, 1.867771, 10.458476], [2.58806, 7.471086, 7.0], [0.0, 0.0, 8.606471], [2.58806, 7.471086, 10.458476], [-1e-06, 5.22976, 7.0], [1.941045, 5.603314, 8.606471], [-1e-06, 5.22976, 10.458476], [6.47015, 2.988434, 7.0], [-0.647015, 3.361989, 8.606471], [6.47015, 2.988434, 10.458476], [-3.235076, 6.350423, 7.0], [-1.29403, 6.723977, 8.606471], [-3.235076, 6.350423, 10.458476], [2.251045, 5.026205, 13.887476], [1.60403, 6.893977, 15.493947], [2.251045, 5.026205, 17.345952], [4.839105, 2.784879, 13.887476], [4.19209, 4.652652, 15.493947], [4.839105, 2.784879, 17.345952], [7.427165, 0.543554, 13.887476], [6.78015, 2.411326, 15.493947], [7.427165, 0.543554, 17.345952], [-0.98403, 3.905542, 13.887476], [-1.631045, 5.773314, 15.493947], [-0.98403, 3.905542, 17.345952], [1.60403, 1.664217, 13.887476], [0.957015, 3.531989, 15.493947], [1.60403, 1.664217, 17.345952], [-0.337015, 7.267531, 13.887476], [3.545075, 1.290663, 15.493947], [-0.337015, 7.267531, 17.345952], [5.48612, 6.146868, 13.887476], [0.31, 0.17, 15.493947], [5.48612, 6.146868, 17.345952]]}, "relaxed": {"symbols": ["Se", "Mo", "Te", "Se", "Mo", "Te", "Se", "Mo", "Te", "Se", "Mo", "Te", "Se", "Mo", "Te", "Se", "Mo", "Te", "Se", "Mo", "Te", "Se", "Mo", "Te", "Se", "Mo", "Te", "Se", "Mo", "Te", "Se", "Mo", "Te", "Se", "Mo", "Te", "Se", "Mo", "Te", "Se", "Mo", "Te"], "cell": [[9.05821, 0.0, 0.0], [-4.529105, 7.84464, 0.0], [0.0, 0.0, 24.619223]], "positions": [[3.882258, 0.747467, 7.00024], [5.822903, 1.120696, 8.607074], [3.880978, 0.749404, 10.461385], [3.2354, 4.108755, 7.000301], [5.176682, 4.481896, 8.606168], [3.23612, 4.107892, 10.461007], [0.646834, 1.867488, 7.000191], [2.587677, 2.24156, 8.606405], [0.643083, 1.869208, 10.458384], [2.588162, 7.471136, 7.000156], [-0.000716, 0.000107, 8.605243], [2.586607, 7.466636, 10.45831], [-1.4e-05, 5.229854, 7.000555], [1.941047, 5.602185, 8.605815], [0.00118, 5.230268, 10.462296], [6.469827, 2.988306, 7.000281], [-0.64753, 3.362632, 8.605991], [6.471779, 2.988347, 10.462269], [-3.235173, 6.350589, 7.0], [-1.292728, 6.72476, 8.605687], [-3.232405, 6.35189, 10.453744], [2.249473, 5.028541, 14.158064], [1.604141, 6.894386, 15.766805], [2.25104, 5.026145, 17.618945], [4.837308, 2.784015, 14.156575], [4.19077, 4.652101, 15.767256], [4.838955, 2.784974, 17.618909], [7.427553, 0.547179, 14.161391], [6.779826, 2.412115, 15.767367], [7.427379, 0.543372, 17.619206], [-0.984022, 3.903863, 14.156864], [-1.630795, 5.772628, 15.766599], [-0.983826, 3.905857, 17.618806], [1.608648, 1.663798, 14.160917], [0.95722, 3.532096, 15.76594], [1.603887, 1.664069, 17.618938], [-0.33653, 7.266307, 14.158171], [3.545955, 1.290065, 15.76747], [-0.337046, 7.267366, 17.618942], [5.483791, 6.145253, 14.166459], [0.310174, 0.170504, 15.76713], [5.486223, 6.147083, 17.619223]]}}, "run_times": ["r²SCAN+rVV10 relaxation of a free sheet in VASP, on 9×9 k-points (3 atoms): 276 s on 16 vCPUs (Intel Xeon).", "r²SCAN and HSE06 bands of a free sheet in VASP, on 18×18 k-points (3 atoms): 312 s on 16 vCPUs (Intel Xeon).", "r²SCAN bands of a free sheet with spin–orbit coupling in VASP, on 36×36 k-points (3 atoms): 416 s on 16 vCPUs (Intel Xeon).", "r²SCAN+rVV10 search for the stack's spacing in VASP, on 3×3 k-points (42 atoms): 1,644 s on 16 vCPUs (AMD EPYC).", "r²SCAN+rVV10 relaxation of the stack in VASP, on 3×3 k-points (42 atoms): 1,173 s on 16 vCPUs (AMD EPYC).", "r²SCAN+rVV10 energy and dipole of the stack in VASP, on 3×3 k-points (42 atoms): 719 s on 16 vCPUs (AMD EPYC).", "r²SCAN+rVV10 energy and dipole of the stack's lower sheet in VASP, on 3×3 k-points (21 atoms): 592 s on 16 vCPUs (AMD EPYC).", "r²SCAN+rVV10 energy and dipole of the stack's upper sheet in VASP, on 3×3 k-points (21 atoms): 364 s on 16 vCPUs (AMD EPYC)."]}